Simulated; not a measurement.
{"property": "formation energy and charge levels of a defect in a 2D semiconductor or insulator", "host": "monolayer SnO (litharge type)", "formula": "SnO", "defect": "the atoms of CH on a site of O", "symbol": "CH_O", "series": ["Groups on a site of O, in monolayer SnO, with what is put in changing", "Monolayers with CH on the site of an anion, with the host changing"], "method": "Plane-wave PAW DFT in our DFT code, on a free-standing monolayer that repeats only in its plane, with no symmetry and no vibrations. r²SCAN+rVV10 made 79 rough relaxations in a cell of 64 sites at one k-point, from different sites, remade bonds, random moves and net spins, and from the lowest neutral shapes among 120 relaxations in a learned potential. The search had no starts from the learned potential PET-MAD. In 3,051 other cases its starts gave a neutral form over 0.1 eV (4% of a typical gap) below the other first starts' in 1.0%, and such a form of another defect in 2.4%. That test covered only neutral states. r²SCAN+rVV10 relaxed the lowest few at each charge in the main cell of 100 sites at Γ, and HSE06, which has no dispersion here, relaxed the lowest few of those, and each charge's shape at the next. r²SCAN+rVV10 also tried HSE06's lowest. rev-vdW-DF2 relaxed only r²SCAN+rVV10's lowest, or failing that HSE06's. Each of these three functionals has its own lattice, which is held. Forces were brought under 0.025 eV/Å. The charges from −2 to +2 were tried. The screened hybrid is a single point on HSE06's structure. It is r²SCAN with a share of exact exchange that follows the sheet's calculated screening, from 21% at short range to 100% at long range. Spin–orbit coupling is only in the values that name it, which are single points with any moment along the normal. Each listed charge's lowest state in the main cell was tested by our DFT code's search for lower electronic states. A charged cell is corrected to a lone defect by our own form of the dielectric-slab correction (after Komsa and others, Phys. Rev. X 4, 031044), with r²SCAN+rVV10's static polarisabilities and the far atoms' potentials. The large cell has 196 sites.", "lab_check_and_known_error": "This kind missed its lab check for levels, sites and ionisation energies, and passed it for the type of doping. The levels were measured by tunnelling in Mo and W dichalcogenides on substrates, while these sheets are free, and are themselves uncertain by 0.1 to 0.35 eV. With spin–orbit shifts added, HSE06's one-electron levels missed 21 measured depths by 0.30 eV on average (14% of the gap, against a mark of 10%), mostly by being shallower, and ordered 87% of clearly different pairs rightly. Its charge transition levels missed 12 by 0.29 eV (15%), the screened hybrid's by 0.27 (14%), and both ordered only 55% rightly. HSE06 had the measured type of doping in 24 of 26 cases, and the site, shape or spin in 10 of 14, some of them measured on thicker crystals, and two hosts' ionisation energies missed by 3% on average. Before doubtful measurements were set aside those were 25 of 29, 10 of 15 and, for three hosts, 6%. No formation energy was checked against a measurement. In r²SCAN+rVV10, and mostly in Mo and W dichalcogenides, a cell about twice as large moved formation energies and levels by 0.02 eV on average (under 1% of the mean energy or gap), though a shallow carrier's can move by 0.2. In that functional VASP repeated 49 formation energies to 0.02 eV on average (0.7% of their mean size), and 99 levels to under 0.01 eV (0.3% of the gap). In 59 cases from across this kind, a search with three times the starts found an HSE06 state that was over 0.1 eV lower (4% of a typical gap) at 10 of 195 charges, by up to 0.85 eV, though at none in a Mo or W dichalcogenide.", "definitions": "A defect counts as named while its guests stay near their sites and no other atom leaves its own by most of a bond. Other defects of the same atoms, such as swaps, weren't searched in full. Charge transition levels are thermodynamic, between the lowest shapes and spins found at each charge, and include the weakly screened energy of charging a sheet in vacuum. Of the band gaps, only the screened hybrid's and G₀W₀'s have that energy too, so a level just beyond another method's edge (a negative depth) can be inside a free sheet's gap. The screened hybrid's depths can be a few tenths of an eV too large, as its gap is mostly wider than G₀W₀'s and lacks spin–orbit coupling. A substrate or a dielectric would narrow the gap, and make donors and acceptors shallower. A carrier spreads over the cell if its mean weight on the outer half of the atoms is over 60% of that on all. A charge that is only such a carrier isn't counted, and a method that doesn't hold a charge has no value for its levels. A defect that is positive at mid-gap acts as a donor, and one that is negative as an acceptor, while a neutral one may still be a deep trap. There two charges are given where a level lies within 0.1 eV, and a neutral defect's spread carrier counts as given up. The screening length is 2π times the in-plane polarisability. One-electron levels are Kohn–Sham eigenvalues above that method's valence band, aligned by the far atoms with no charge correction. They're among the ten bands on either side of the last filled one, less those that spread over the cell. Without spin or spin–orbit coupling each holds two electrons. HSE06's solid reservoirs have r²SCAN+rVV10's cells, which are scaled to its own minimum unless they hold layers, chains or molecules. In a limit that is rich in one of the host's elements, the monolayer sets the other's, and no further compound is considered. A method in which the monolayer is unstable against its elements has no such limits. Heights count from the bent sheet, and nearest atoms are in Å from the defect's middle, with z along the normal. Moments are Hirshfeld's. A small v is a vacancy.", "notes": ["The defects' structures include a slight distortion of the whole sheet.", "CH_O(+1) is counted, in r²SCAN+rVV10 and the runs that start from it, with another shape. There: One O lies 0.93 Å along the normal and 0.68 Å sideways from a site of O, with 3 Sn at 1.97, 2.17 and 2.23 Å. From it, that site's other neighbours are 4 O at 2.55, 2.66, 2.91 and 3.01 Å and 1 Sn at 3.48 Å. One C lies 1.31 Å along the normal and 0.76 Å sideways from a site of O, with 1 H at 1.10 Å and 3 Sn at 2.06, 2.25 and 2.30 Å. From it, that site's other neighbours are 4 O at 2.67, 2.96 and 3.19 (×2) Å and 1 Sn at 3.86 Å. One H lies 0.85 Å beyond the sheet's outer plane of atoms, leaning from its nearest atom, with 1 C at 1.10 Å. Those two sites are 3.76 Å apart, in one plane of atoms. Of the host's atoms, these have drawn apart: O–Sn from 2.21 to 2.68 Å. The sheet bends by 0.2 Å across the cell.", "CH_O(-2) ended with another shape in r²SCAN+rVV10 in the large cell than it started with.", "In the screened hybrid the charge +2 isn't listed as stable, since it's the lowest only at Fermi levels where the perfect sheet itself traps carriers, or within 0.05 eV of those.", "In the screened hybrid the charge -2 isn't listed as stable, since it's the lowest only at Fermi levels where the perfect sheet itself traps carriers, or within 0.05 eV of those."], "host_values": {"lattice_constants_Å": {"HSE06": [3.778], "r²SCAN+rVV10": [3.755], "rev-vdW-DF2": [3.815]}, "bonds_in_HSE06_Å": {"Sn–O": [2.22]}, "band_gap_eV": {"HSE06": 3.99, "screened hybrid": 5.62, "r²SCAN+rVV10": 3.42, "rev-vdW-DF2": 3.05, "r²SCAN+rVV10 with spin–orbit coupling": 3.41, "G₀W₀ from r²SCAN, on HSE06's structure": 5.5}, "valence_band_from_the_vacuum_eV": {"HSE06": -6.1, "screened hybrid": -7.05, "r²SCAN+rVV10": -5.85, "rev-vdW-DF2": -5.58, "r²SCAN+rVV10 with spin–orbit coupling": -5.86}, "static_screening_length_in_r²SCAN+rVV10_Å": 35.6, "carriers_trapped_by_the_perfect_sheet": {"about": "In the same cells and methods, the sheet with no defect was searched for a pair of holes or of electrons that traps itself, from joined atoms and broken bonds, and in HSE06 for a single carrier, from a few distortions. A positive depth means that they are lower trapped than in the band, and a negative one that the state is metastable. No barrier to trapping was calculated, and none of this was checked against a measurement.", "states": [{"carriers": "an electron", "structure_in_HSE06": "Of the host's atoms, these have drawn apart: O–Sn from 2.22 to 3.40 Å (×2). The sheet bends by 0.2 Å across the cell. The largest moment is 0.62 μB, on Sn.", "transition": "(0/-1)", "below_the_conduction_band_eV": {"HSE06": 0.28, "screened hybrid": 0.99}}, {"carriers": "two electrons", "structure_in_HSE06": "Of the host's atoms, these have drawn together: Sn–Sn from 3.78 to 2.96 Å. Of the host's atoms, these have drawn apart: O–Sn from 2.22 to 3.37 Å (×2) and O–Sn from 2.22 to 3.41 Å (×2). The sheet bends by 0.2 Å across the cell.", "transition": "(0/-2)", "below_the_conduction_band_eV": {"HSE06": 0.14, "screened hybrid": 0.84, "r²SCAN+rVV10": -0.21}}, {"carriers": "a hole", "structure_in_HSE06": "No bond is made or broken. The largest moment is 0.52 μB, on Sn.", "transition": "(+1/0)", "above_the_valence_band_eV": {"HSE06": 0.01, "screened hybrid": 0.78}}, {"carriers": "two holes", "structure_in_HSE06": "One O lies 0.25 Å from the sheet's middle plane, with 1 O at 1.45 Å and 2 Sn at 2.18 and 2.20 Å. A site of O is empty, and around it Sn–Sn is 3.74, 3.85, 3.89, 4.02, 4.16 and 4.33 Å, against 3.54 and 3.78 Å in the perfect sheet. Of the host's atoms, these have drawn apart: O–Sn from 2.22 to 2.68 Å and O–Sn from 2.22 to 2.90 Å. The sheet bends by 0.3 Å across the cell.", "transition": "(+2/0)", "above_the_valence_band_eV": {"HSE06": -1.02, "screened hybrid": -0.39, "r²SCAN+rVV10": -1.55}}]}, "formation_energy_eV_per_formula_unit": {"HSE06": -2.35, "r²SCAN+rVV10": -2.63, "rev-vdW-DF2": -2.62}}, "formation_energy_when_neutral_eV": {"from graphite, H₂ gas and O₂ gas": {"HSE06": 5.87, "r²SCAN+rVV10": 6.15, "rev-vdW-DF2": 6.04, "r²SCAN+rVV10 in the large cell": 6.15}, "on the two limits": "They are lower bounds, since a guest's own compounds with the host's elements may form first, which can raise them by several eV.", "Sn-rich, with C from graphite and H from H₂ gas": {"HSE06": 3.52, "r²SCAN+rVV10": 3.52, "rev-vdW-DF2": 3.42}, "O-rich, with C from graphite and H from H₂ gas": {"HSE06": 5.87, "r²SCAN+rVV10": 6.15, "rev-vdW-DF2": 6.04}}, "charge_with_the_Fermi_level_at_mid_gap": {"HSE06": "-1", "screened hybrid": "-1", "r²SCAN+rVV10": "-1", "rev-vdW-DF2": "-1"}, "charges_stable_within_the_gap": {"HSE06": [1, 0, -1], "screened hybrid": [1, 0, -1]}, "charge_transition_levels": [{"transition": "(+2/+1)", "from_the_vacuum_eV": {"HSE06": -6.29, "screened hybrid": -6.4, "r²SCAN+rVV10": -6.34, "rev-vdW-DF2": -6.24, "r²SCAN+rVV10 with spin–orbit coupling": -6.35, "r²SCAN+rVV10 in the large cell": -6.33}, "above_the_valence_band_eV": {"HSE06": -0.19, "screened hybrid": 0.65, "r²SCAN+rVV10": -0.49, "rev-vdW-DF2": -0.65, "r²SCAN+rVV10 with spin–orbit coupling": -0.49, "r²SCAN+rVV10 in the large cell": -0.48}, "below_the_conduction_band_eV": {"HSE06": 4.18, "screened hybrid": 4.97, "r²SCAN+rVV10": 3.9, "rev-vdW-DF2": 3.7, "r²SCAN+rVV10 with spin–orbit coupling": 3.9, "r²SCAN+rVV10 in the large cell": 3.9}, "notes_on_the_results": {"caution": ["In HSE06 and the screened hybrid the perfect sheet's own level for trapped holes is deeper than this one or within 0.2 eV of it, so in this step the defect holds them little better, if at all. At the charge +1, r²SCAN+rVV10 has another shape or spin than HSE06, and rev-vdW-DF2 starts from that."]}}, {"transition": "(+1/0)", "caution": "Some of these results are doubtful; see the notes after them.", "from_the_vacuum_eV": {"HSE06": -4.73, "screened hybrid": -5.01, "r²SCAN+rVV10": -5.03, "rev-vdW-DF2": -4.81, "r²SCAN+rVV10 with spin–orbit coupling": -5.04, "r²SCAN+rVV10 in the large cell": -5.02}, "above_the_valence_band_eV": {"HSE06": 1.37, "screened hybrid": 2.05, "r²SCAN+rVV10": 0.82, "rev-vdW-DF2": 0.78, "r²SCAN+rVV10 with spin–orbit coupling": 0.82, "r²SCAN+rVV10 in the large cell": 0.83}, "below_the_conduction_band_eV": {"HSE06": 2.62, "screened hybrid": 3.57, "r²SCAN+rVV10": 2.59, "rev-vdW-DF2": 2.27, "r²SCAN+rVV10 with spin–orbit coupling": 2.59, "r²SCAN+rVV10 in the large cell": 2.59}, "notes_on_the_results": {"caution": ["At the charge +1, r²SCAN+rVV10 has another shape or spin than HSE06, and rev-vdW-DF2 starts from that."]}}, {"transition": "(0/-1)", "from_the_vacuum_eV": {"HSE06": -4.33, "screened hybrid": -4.38, "r²SCAN+rVV10": -4.33, "rev-vdW-DF2": -4.26, "r²SCAN+rVV10 with spin–orbit coupling": -4.35, "r²SCAN+rVV10 in the large cell": -4.32}, "above_the_valence_band_eV": {"HSE06": 1.77, "screened hybrid": 2.67, "r²SCAN+rVV10": 1.52, "rev-vdW-DF2": 1.33, "r²SCAN+rVV10 with spin–orbit coupling": 1.51, "r²SCAN+rVV10 in the large cell": 1.53}, "below_the_conduction_band_eV": {"HSE06": 2.22, "screened hybrid": 2.95, "r²SCAN+rVV10": 1.89, "rev-vdW-DF2": 1.72, "r²SCAN+rVV10 with spin–orbit coupling": 1.89, "r²SCAN+rVV10 in the large cell": 1.89}}, {"transition": "(-1/-2)", "from_the_vacuum_eV": {"HSE06": -2.01, "screened hybrid": -2.13, "r²SCAN+rVV10": -2.07, "rev-vdW-DF2": -1.95, "r²SCAN+rVV10 with spin–orbit coupling": -2.09, "r²SCAN+rVV10 in the large cell": -2.11}, "above_the_valence_band_eV": {"HSE06": 4.09, "screened hybrid": 4.92, "r²SCAN+rVV10": 3.78, "rev-vdW-DF2": 3.63, "r²SCAN+rVV10 with spin–orbit coupling": 3.77, "r²SCAN+rVV10 in the large cell": 3.74}, "below_the_conduction_band_eV": {"HSE06": -0.1, "screened hybrid": 0.7, "r²SCAN+rVV10": -0.36, "rev-vdW-DF2": -0.59, "r²SCAN+rVV10 with spin–orbit coupling": -0.36, "r²SCAN+rVV10 in the large cell": -0.33}, "notes_on_the_results": {"caution": ["In HSE06 and the screened hybrid the perfect sheet's own level for trapped electrons is deeper than this one or within 0.2 eV of it, so in this step the defect holds them little better, if at all."]}}], "agreement_of_the_methods": "HSE06, r²SCAN+rVV10 and rev-vdW-DF2 agree on the sign of the formation energy from the elements, and span 0.28 eV, or 5% of the largest. HSE06, screened hybrid, r²SCAN+rVV10 and rev-vdW-DF2 agree on its charge at mid-gap. From the vacuum, the 4 functionals' (+2/+1) levels span 0.16 eV, or 4% of HSE06's gap. From the vacuum, the 4 functionals' (+1/0) levels span 0.30 eV, or 8% of HSE06's gap. From the vacuum, the 4 functionals' (0/-1) levels span 0.12 eV, or 3% of HSE06's gap. From the vacuum, the 4 functionals' (-1/-2) levels span 0.18 eV, or 5% of HSE06's gap.", "states": [{"charge": 2, "method": "HSE06", "net_spin_μB": 1, "structure": "One O lies 0.94 Å along the normal and 0.74 Å sideways from a site of O, with 3 Sn at 1.95, 2.19 and 2.24 Å. From it, that site's other neighbours are 1 Sn at 3.55 Å. One C lies 1.32 Å along the normal and 0.87 Å sideways from a site of O, with 1 H at 1.09 Å and 3 Sn at 2.06, 2.21 and 2.35 Å. From it, that site's other neighbours are 1 Sn at 4.02 Å. One H lies 0.91 Å beyond the sheet's outer plane of atoms, in line with a site of Sn on the sheet's far side along the normal, with 1 C at 1.09 Å. Those two sites are 3.78 Å apart, in one plane of atoms. Of the host's atoms, these have drawn apart: O–Sn from 2.22 to 2.68 Å (×2) and O–Sn from 2.22 to 2.71 Å. The sheet bends by 0.3 Å across the cell.", "largest_moments_μB": ["Sn 0.44", "C 0.26", "O 0.10"], "Bader_charges_e": ["O -1.30", "C -1.04", "H +0.05"], "one_electron_levels_in_the_gap_eV": {"HSE06": ["0.11: up, filled, 54% on Sn, 26% on O, 17% on C", "3.04: up, empty, 55% on Sn, 27% on O, 14% on C", "3.47: up, empty, 69% on Sn, 28% on O", "3.58: up, empty, 68% on Sn, 29% on O", "1.73: down, empty, 55% on Sn, 21% on C, 21% on O", "3.12: down, empty, 55% on Sn, 27% on O, 14% on C", "3.49: down, empty, 70% on Sn, 28% on O", "3.62: down, empty, 67% on Sn, 30% on O"], "r²SCAN+rVV10 with spin–orbit coupling": ["1.10: empty", "2.13: empty", "2.23: empty", "2.81 (×2): empty", "2.90 (×2): empty", "3.23: empty"]}, "charge_correction_eV": 2.98, "nearest_atoms": ["O -1.09 -2.16 0.81", "C 0.52 1.47 1.20", "H 1.27 1.39 1.99", "Sn -0.34 -0.36 0.77", "Sn -2.16 -2.35 -1.09", "Sn 1.57 1.64 -0.90", "O -1.81 0.06 -0.52", "O -1.70 3.25 -0.28", "Sn -0.24 3.54 1.14", "O 1.36 -0.87 -0.24", "Sn -0.53 -4.27 1.32", "O 1.09 -4.08 -0.07", "Sn 1.60 -2.57 -1.47", "Sn -2.28 1.74 -1.67", "O -2.38 -4.23 0.02", "O 1.69 3.65 0.07", "O 3.39 1.25 0.04", "O -3.98 -1.87 -0.21", "Sn 3.40 -0.70 0.97", "Sn 3.52 3.62 1.28"], "next_states_found": [{"higher_by_eV": {"HSE06": 0.1}, "net_spin_μB": 1, "structure": "One O lies 0.63 Å along the normal and 0.79 Å sideways from a site of O, with 3 Sn at 2.05, 2.08 and 2.11 Å. From it, that site's other neighbours are 1 Sn at 3.52 Å. One O lies 0.61 Å along the normal and 0.67 Å sideways from a site of O, with 3 Sn at 2.01, 2.15 and 2.25 Å. From it, that site's other neighbours are 1 Sn at 3.30 Å. One O lies 0.94 Å along the normal and 0.83 Å sideways from a site of O, with 3 Sn at 1.95, 2.18 and 2.30 Å. From it, that site's other neighbours are 1 Sn at 3.62 Å. One C lies 1.19 Å along the normal and 0.92 Å sideways from a site of O, with 1 H at 1.10 Å and 3 Sn at 2.09, 2.16 and 2.44 Å. From it, that site's other neighbours are 1 Sn at 4.05 Å. One H lies 0.80 Å beyond the sheet's outer plane of atoms, in line with a site of Sn on the sheet's far side along the normal, with 1 C at 1.10 Å. Of the host's atoms, these have drawn apart: O–Sn from 2.22 to 2.74 Å (×2), O–Sn from 2.22 to 2.75 Å, O–Sn from 2.22 to 2.76 Å and O–Sn from 2.22 to 2.85 Å. The sheet bends by 0.5 Å across the cell."}]}, {"charge": 1, "method": "HSE06", "net_spin_μB": 0, "structure": "One O lies 0.93 Å along the normal and 0.76 Å sideways from a site of O, with 3 Sn at 1.97, 2.18 and 2.26 Å. From it, that site's other neighbours are 1 Sn at 3.55 Å. One C lies 1.09 Å along the normal and 0.87 Å sideways from a site of O, with 1 H at 1.10 Å and 3 Sn at 2.08, 2.23 and 2.32 Å. From it, that site's other neighbours are 1 Sn at 3.92 Å. One H lies 0.69 Å beyond the sheet's outer plane of atoms, leaning from its nearest atom, with 1 C at 1.10 Å. Those two sites are 3.78 Å apart, in one plane of atoms. Of the host's atoms, these have drawn apart: O–Sn from 2.22 to 2.72 Å, O–Sn from 2.22 to 2.74 Å, O–Sn from 2.22 to 2.75 Å, O–Sn from 2.22 to 2.79 Å and O–Sn from 2.22 to 3.47 Å. The sheet bends by 0.4 Å across the cell.", "Bader_charges_e": ["O -1.30", "C -1.12", "H +0.01"], "one_electron_levels_in_the_gap_eV": {"HSE06": ["0.39: filled, 57% on Sn, 20% on C, 20% on O", "3.15: empty, 56% on Sn, 26% on O, 14% on C", "3.53: empty, 70% on Sn, 27% on O", "3.58: empty, 70% on Sn, 28% on O", "3.80: empty, 70% on Sn, 29% on O"], "r²SCAN+rVV10 with spin–orbit coupling": ["0.29 (×2): filled", "2.41 (×2): empty", "2.85 (×2): empty", "2.94 (×2): empty"]}, "charge_correction_eV": 0.77, "nearest_atoms": ["O -2.12 1.06 -0.86", "C 1.60 -0.49 -0.99", "H 1.54 -1.28 -1.75", "Sn -0.31 0.29 -0.71", "Sn -2.38 2.12 1.02", "O 0.00 1.84 0.54", "Sn 1.66 -1.57 1.06", "O -1.00 -1.37 0.24", "Sn 3.39 0.75 -1.51", "Sn -4.24 0.50 -1.41", "O -4.15 -1.07 0.04", "Sn -2.67 -1.55 1.48", "O 3.12 2.12 0.13", "O -4.27 2.32 -0.12", "Sn 1.64 2.40 1.66", "O 3.50 -2.18 0.36", "O 1.06 -3.42 0.18", "Sn 3.49 -3.61 -1.11", "O -1.96 3.98 0.19", "Sn -0.78 -3.39 -0.86"], "next_states_found": [{"higher_by_eV": {"HSE06": 0.02}, "net_spin_μB": 0, "structure": "One O lies 0.92 Å along the normal and 0.70 Å sideways from a site of O, with 3 Sn at 1.96, 2.17 and 2.25 Å. From it, that site's other neighbours are 1 Sn at 3.51 Å. One C lies 1.29 Å along the normal and 0.81 Å sideways from a site of O, with 1 H at 1.10 Å and 3 Sn at 2.05, 2.23 and 2.29 Å. From it, that site's other neighbours are 1 Sn at 3.90 Å. One H lies 0.85 Å beyond the sheet's outer plane of atoms, leaning from its nearest atom, with 1 C at 1.10 Å. Those two sites are 3.78 Å apart, in one plane of atoms. Of the host's atoms, these have drawn apart: O–Sn from 2.22 to 2.69 Å, O–Sn from 2.22 to 2.74 Å and O–Sn from 2.22 to 2.81 Å. The sheet bends by 0.3 Å across the cell."}, {"higher_by_eV": {"HSE06": 0.72}, "net_spin_μB": 2, "structure": "One C lies 1.14 Å along the normal and 0.88 Å sideways from a site of O, with 1 H at 1.10 Å and 3 Sn at 2.15, 2.23 and 2.33 Å. From it, that site's other neighbours are 1 Sn at 3.80 Å. One H lies 0.72 Å beyond the sheet's outer plane of atoms, in line with a site of Sn on the sheet's far side along the normal, with 1 C at 1.10 Å. Of the host's atoms, these have drawn apart: O–Sn from 2.22 to 3.26 Å. The sheet bends by 0.2 Å across the cell."}]}, {"charge": 0, "method": "HSE06", "net_spin_μB": 1, "structure": "One O lies 0.62 Å along the normal and 0.65 Å sideways from a site of O, with 3 Sn at 2.06 and 2.09 (×2) Å. From it, that site's other neighbours are 1 Sn at 3.59 Å. One C lies 0.95 Å along the normal and 0.85 Å sideways from a site of O, with 1 H at 1.10 Å and 3 Sn at 2.20, 2.22 and 2.27 Å. From it, that site's other neighbours are 1 Sn at 3.61 Å. One H lies 0.50 Å beyond the sheet's outer plane of atoms, leaning from its nearest atom, with 1 C at 1.10 Å. Those two sites are 2.67 Å apart, in one plane of atoms. The sheet bends by 0.2 Å across the cell.", "largest_moments_μB": ["Sn 0.41", "C 0.30", "O 0.08", "Sn 0.06"], "Bader_charges_e": ["O -1.34", "C -1.11", "H -0.02"], "one_electron_levels_in_the_gap_eV": {"HSE06": ["0.08: up, filled, 60% on Sn, 39% on O", "0.43: up, filled, 59% on Sn, 20% on C, 18% on O", "0.63: up, filled, 53% on Sn, 23% on C, 20% on O", "3.56: up, empty, 71% on Sn, 26% on O", "3.75: up, empty, 70% on Sn, 26% on O", "0.09: down, filled, 60% on Sn, 37% on O", "0.65: down, filled, 59% on Sn, 21% on C, 16% on O", "2.21: down, empty, 53% on Sn, 24% on C, 19% on O", "3.58: down, empty, 71% on Sn, 26% on O", "3.79: down, empty, 70% on Sn, 26% on O"], "r²SCAN+rVV10 with spin–orbit coupling": ["0.09 (×2): filled", "0.39: filled", "0.57 (×2): filled", "1.62: empty", "2.97 (×2): empty", "3.17: empty", "3.21: empty"]}, "nearest_atoms": ["O 1.39 -1.28 0.55", "C -0.37 0.44 -1.04", "H -0.40 -0.40 -1.75", "Sn 1.40 -2.59 -1.04", "Sn -0.59 -0.68 0.93", "Sn 3.31 -0.72 1.14", "Sn 1.42 1.58 -1.63", "Sn -2.45 1.17 -1.23", "O -2.15 2.86 0.04", "Sn -0.53 3.16 1.32", "O 3.02 1.03 -0.18", "O 1.09 3.02 -0.06", "O 3.49 -2.62 -0.09", "O -0.84 -2.60 -0.10", "O -2.90 -0.70 -0.29", "O 1.35 -4.36 0.16", "Sn -2.72 -2.65 -1.20"], "next_states_found": [{"higher_by_eV": {"HSE06": 0.05}, "net_spin_μB": 1, "structure": "One C lies 1.25 Å along the normal and 0.74 Å sideways from a site of O, with 1 H at 1.10 Å and 3 Sn at 2.17, 2.19 and 2.24 Å. From it, that site's other neighbours are 1 Sn at 3.68 Å. One H lies 0.80 Å beyond the sheet's outer plane of atoms, leaning from its nearest atom, with 1 C at 1.10 Å. Of the host's atoms, these have drawn apart: O–Sn from 2.22 to 2.76 Å. The sheet bends by 0.2 Å across the cell."}]}, {"charge": -1, "method": "HSE06", "net_spin_μB": 0, "structure": "One O lies 0.75 Å along the normal and 0.63 Å sideways from a site of O, with 3 Sn at 2.06, 2.08 and 2.12 Å. From it, that site's other neighbours are 1 Sn at 3.64 Å. One C lies 1.02 Å along the normal and 0.82 Å sideways from a site of O, with 1 H at 1.10 Å and 3 Sn at 2.15 and 2.23 (×2) Å. From it, that site's other neighbours are 1 Sn at 3.60 Å. One H lies 0.60 Å beyond the sheet's outer plane of atoms, leaning from its nearest atom, with 1 C at 1.10 Å. Those two sites are 2.67 Å apart, in one plane of atoms. Of the host's atoms, these have drawn apart: O–Sn from 2.22 to 2.70 Å and O–Sn from 2.22 to 2.98 Å. The sheet bends by 0.2 Å across the cell.", "Bader_charges_e": ["O -1.34", "C -1.27", "H -0.04"], "one_electron_levels_in_the_gap_eV": {"HSE06": ["0.15: filled, 63% on Sn, 34% on O", "0.19: filled, 60% on Sn, 37% on O", "0.68: filled, 59% on Sn, 23% on C, 15% on O", "0.93: filled, 54% on Sn, 25% on C, 16% on O", "3.59: empty, 72% on Sn, 26% on O", "3.79: empty, 71% on Sn, 25% on O"], "r²SCAN+rVV10 with spin–orbit coupling": ["0.17 (×2): filled", "0.22 (×2): filled", "0.68 (×2): filled", "0.94 (×2): filled", "3.02 (×2): empty", "3.24 (×2): empty"]}, "charge_correction_eV": 0.72, "nearest_atoms": ["O 1.38 -1.28 0.69", "C -0.38 0.44 -1.15", "H -0.41 -0.39 -1.89", "Sn -0.60 -0.55 0.83", "Sn 1.40 -2.47 -1.00", "Sn 3.30 -0.70 1.23", "Sn 1.41 1.52 -1.64", "Sn -2.43 1.19 -1.54", "Sn -0.66 3.10 1.25", "O 1.03 2.96 -0.06", "O -2.29 2.88 -0.05", "O 3.05 1.03 -0.13", "O 3.52 -2.52 -0.04", "O -0.84 -2.54 -0.08", "O -2.98 -0.64 -0.46", "O 1.40 -4.29 0.12", "Sn -2.66 -2.60 -1.28"], "next_states_found": [{"higher_by_eV": {"HSE06": 0.09}, "net_spin_μB": 0, "structure": "One C lies 1.30 Å along the normal and 0.66 Å sideways from a site of O, with 1 H at 1.11 Å and 3 Sn at 2.16 (×2) and 2.20 Å. From it, that site's other neighbours are 1 Sn at 3.63 Å. One H lies 0.85 Å beyond the sheet's outer plane of atoms, leaning from its nearest atom, with 1 C at 1.11 Å. Of the host's atoms, these have drawn apart: O–Sn from 2.22 to 2.90 Å (×2). The sheet bends by 0.3 Å across the cell."}]}, {"charge": -2, "method": "HSE06", "net_spin_μB": 1, "structure": "One O lies 0.77 Å along the normal and 0.62 Å sideways from a site of O, with 3 Sn at 2.10 Å. From it, that site's other neighbours are 1 Sn at 3.74 Å. One O lies 0.81 Å along the normal and 0.60 Å sideways from a site of O, with 3 Sn at 2.08 (×2) and 2.11 Å. From it, that site's other neighbours are 1 Sn at 3.41 Å. One C lies 1.02 Å along the normal and 0.72 Å sideways from a site of O, with 1 H at 1.10 Å and 3 Sn at 2.16 and 2.21 (×2) Å. From it, that site's other neighbours are 1 Sn at 3.54 Å. One H lies 0.51 Å beyond the sheet's outer plane of atoms, leaning from its nearest atom, with 1 C at 1.10 Å. Around a taken site of O, Sn–Sn has closed from 3.78 to 3.21 Å. Of the host's atoms, these have drawn apart: O–Sn from 2.22 to 2.67 Å, O–Sn from 2.22 to 2.71 Å, O–Sn from 2.22 to 3.05 Å, O–Sn from 2.22 to 3.15 Å and O–Sn from 2.22 to 3.22 Å. The sheet bends by 0.2 Å across the cell.", "largest_moments_μB": ["Sn 0.38", "Sn 0.31"], "Bader_charges_e": ["O -1.34", "O -1.35", "C -1.25", "H -0.06"], "one_electron_levels_in_the_gap_eV": {"HSE06": ["0.06: up, filled, 60% on Sn, 40% on O", "0.10: up, filled, 61% on Sn, 39% on O", "0.18: up, filled, 58% on Sn, 40% on O", "0.61: up, filled, 59% on Sn, 22% on C, 16% on O", "0.77: up, filled, 54% on Sn, 25% on C, 16% on O", "2.02: up, filled, 76% on Sn, 20% on O", "3.65: up, empty, 71% on Sn, 26% on O", "3.80: up, empty, 71% on Sn, 27% on O", "0.08 (×2): down, filled, 62% on Sn, 37% on O", "0.12: down, filled, 64% on Sn, 34% on O", "0.19: down, filled, 58% on Sn, 39% on O", "0.62: down, filled, 59% on Sn, 22% on C, 16% on O", "0.84: down, filled, 55% on Sn, 25% on C, 15% on O", "3.23: down, empty, 76% on Sn, 21% on O", "3.71: down, empty, 72% on Sn, 25% on O"], "r²SCAN+rVV10 with spin–orbit coupling": ["0.05: filled", "0.10 (×2): filled", "0.13 (×2): filled", "0.16: filled", "0.25 (×2): filled", "0.65 (×2): filled", "0.81: filled", "0.86: filled", "1.86: filled", "2.76: empty", "3.13: empty", "3.19: empty", "3.29: empty"]}, "charge_correction_eV": 2.89, "nearest_atoms": ["O 2.12 0.28 0.70", "O -1.72 -3.47 0.79", "C 0.46 2.09 -1.14", "H 0.44 1.20 -1.79", "Sn 0.40 1.47 0.98", "Sn -1.60 -4.63 -0.92", "Sn -3.70 -2.95 1.18", "Sn 2.00 -0.97 -0.98", "Sn 4.06 0.92 1.21", "Sn 0.22 -2.80 1.29", "O -0.02 -1.45 -0.31", "Sn 2.26 3.14 -1.71", "Sn -1.56 2.84 -1.56", "Sn 0.31 4.67 1.28", "O -3.44 -1.51 -0.35", "O -1.43 4.44 0.03", "O 3.83 2.63 -0.21", "Sn -1.73 -0.95 -1.50", "O 1.95 4.66 -0.21", "O 0.47 -4.68 0.06", "O -3.81 -4.80 -0.03", "O 4.43 -0.89 0.13", "O -2.21 0.93 -0.70", "O -1.61 -6.48 0.13", "O 2.43 -2.79 0.06"], "next_states_found": [{"higher_by_eV": {"HSE06": 0.04}, "net_spin_μB": 1, "structure": "One O lies 0.76 Å along the normal and 0.63 Å sideways from a site of O, with 3 Sn at 2.10 (×2) and 2.12 Å. From it, that site's other neighbours are 1 Sn at 3.73 Å. One O lies 0.84 Å along the normal and 0.66 Å sideways from a site of O, with 3 Sn at 2.08 (×2) and 2.21 Å. From it, that site's other neighbours are 1 Sn at 3.42 Å. One O lies 0.75 Å along the normal and 0.64 Å sideways from a site of O, with 3 Sn at 2.07, 2.09 and 2.11 Å. From it, that site's other neighbours are 1 Sn at 3.32 Å. One C lies 0.90 Å along the normal and 0.66 Å sideways from a site of O, with 1 H at 1.10 Å and 3 Sn at 2.17, 2.19 and 2.21 Å. From it, that site's other neighbours are 1 Sn at 3.51 Å. One H lies 0.35 Å beyond the sheet's outer plane of atoms, leaning from its nearest atom, with 1 C at 1.10 Å. Around a taken site of O, Sn–Sn has closed from 3.78 to 3.26 Å. Of the host's atoms, these have drawn apart: O–Sn from 2.22 to 3.37 Å. The sheet bends by 0.2 Å across the cell."}, {"higher_by_eV": {"HSE06": 0.07}, "net_spin_μB": 1, "structure": "One O lies 0.82 Å along the normal and 0.60 Å sideways from a site of O, with 3 Sn at 2.09 (×2) and 2.12 Å. From it, that site's other neighbours are 1 Sn at 3.70 Å. One C lies 0.97 Å along the normal and 0.77 Å sideways from a site of O, with 1 H at 1.10 Å and 3 Sn at 2.16 and 2.21 (×2) Å. From it, that site's other neighbours are 1 Sn at 3.52 Å. One H lies 0.46 Å beyond the sheet's outer plane of atoms, in line with a site of Sn on the sheet's far side along the normal, with 1 C at 1.10 Å. Around a taken site of O, Sn–Sn has closed from 3.78 to 3.23 Å. Those two sites are 2.67 Å apart, in one plane of atoms. Of the host's atoms, these have drawn apart: O–Sn from 2.22 to 2.85 Å, O–Sn from 2.22 to 3.01 Å and O–Sn from 2.22 to 3.08 Å. The sheet bends by 0.2 Å across the cell."}]}], "lowest_neutral_shapes_of_the_search": [{"method": "r²SCAN+rVV10, roughly, in the small cell", "above_the_lowest_eV": 0.0, "net_spin_μB": 1, "structure": "One C lies 1.01 Å along the normal and 0.79 Å sideways from a site of O, with 1 H at 1.11 Å and 3 Sn at 2.20, 2.23 and 2.27 Å. From it, that site's other neighbours are 4 O at 2.85, 2.89, 3.09 and 3.18 Å and 1 Sn at 3.57 Å. One H lies 0.54 Å beyond the sheet's outer plane of atoms, leaning from its nearest atom, with 1 C at 1.11 Å. Of the host's atoms, these have drawn apart: O–Sn from 2.21 to 3.57 Å. The sheet bends by 0.2 Å across the cell."}, {"method": "r²SCAN+rVV10, roughly, in the small cell", "above_the_lowest_eV": 0.02, "net_spin_μB": 1, "structure": "One C lies 1.26 Å along the normal and 0.65 Å sideways from a site of O, with 1 H at 1.11 Å and 3 Sn at 2.19, 2.21 and 2.25 Å. From it, that site's other neighbours are 4 O at 2.69, 2.84 and 3.13 (×2) Å and 1 Sn at 3.66 Å. One H lies 0.79 Å beyond the sheet's outer plane of atoms, leaning from its nearest atom, with 1 C at 1.11 Å. The sheet bends by 0.2 Å across the cell."}, {"method": "r²SCAN+rVV10, roughly, in the small cell", "above_the_lowest_eV": 0.27, "net_spin_μB": 1, "structure": "One C lies 0.48 Å along the normal and 0.24 Å sideways from a site of O, with 1 H at 1.10 Å and 3 Sn at 2.15 and 2.25 (×2) Å. From it, that site's other neighbours are 4 O at 2.84 (×2), 2.89 and 2.94 Å and 1 Sn at 2.89 Å. One H lies 1.43 Å along the normal and 0.28 Å sideways from a site of O, with 1 C at 1.10 Å. The sheet bends by 0.3 Å across the cell."}], "run_times": ["r²SCAN+rVV10 single point in our DFT code (64 atoms): 26 s on 4 vCPUs (AMD EPYC).", "r²SCAN+rVV10 rough relaxations of the search, up to eight in turn, in our DFT code, 17 runs (65 atoms): 125 to 3,472 s each on 4 vCPUs (AMD EPYC 9755).", "relaxations with a learned potential, and not DFT (65 atoms): 8 s on one shared H100.", "r²SCAN+rVV10 single point in our DFT code, 7 runs (100 to 101 atoms): 32 to 192 s each on 16 vCPUs (AMD EPYC, AMD EPYC 9755).", "r²SCAN+rVV10 relaxation in our DFT code, 14 runs (101 atoms): 156 to 560 s each on 16 vCPUs (AMD EPYC 9755, Intel Xeon 6975P-C).", "HSE06 single point in our DFT code (100 atoms): 16 s on one H200.", "HSE06 relaxation in our DFT code, 21 runs (101 atoms): 15 to 69 s each on one H100.", "HSE06 search for a lower electronic state in our DFT code, 9 runs (101 atoms): 34 to 65 s each on one H100.", "r²SCAN+rVV10 search for a lower electronic state in our DFT code, 9 runs (101 atoms): 219 to 389 s each on 16 vCPUs (AMD EPYC 9755).", "screened hybrid single point in our DFT code (100 atoms): 31 s on one H200.", "screened hybrid single point with a search for a lower electronic state in our DFT code, 5 runs (101 atoms): 48 to 115 s each on one H100.", "rev-vdW-DF2 single point in our DFT code (100 atoms): 28 s on 16 vCPUs (AMD EPYC).", "rev-vdW-DF2 relaxation with a search for a lower electronic state in our DFT code, 5 runs (101 atoms): 203 to 497 s each on 16 vCPUs (AMD EPYC 9755).", "r²SCAN+rVV10 spin–orbit single point in our DFT code (100 atoms): 14 s on one H100.", "r²SCAN+rVV10 spin–orbit single point with a search for a lower electronic state in our DFT code, 5 runs (101 atoms): 12 to 31 s each on one H100.", "r²SCAN+rVV10 single point in our DFT code (196 atoms): 25 s on one H100.", "r²SCAN+rVV10 relaxation in our DFT code, 5 runs (197 atoms): 21 to 61 s each on one H100."]}